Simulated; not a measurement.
{"formula": "GeO2", "space_group": "P4_2/mnm", "property": "vacancy", "of": {"defect": "O vacancy", "charge": 0}, "method": {"name": "r²SCAN supercell, relaxed in a fixed cell", "program": "dft", "known_error": "In 25 pure metals the vacancy's energy was 0.3 eV from the measured one on average and up to 1.1 eV off, and O's in twelve oxides 0.8 eV and up to 1.9; no alloy or metallic compound was checked, and of magnetic compounds only two oxides, whose O vacancies were 0.3 and 0.9 eV too high."}, "notes": ["It is in a supercell of 96 atoms that repeats every 10.5 Å.", "In the compound the chemical potential of O is at most its element's, and wherever it is lower, the vacancy costs less by as much.", "Only the neutral defect was calculated, though in a crystal with a gap a charged one may cost less.", "The remaining notes are on the crystal's structure and ground state.", "The gap in r²SCAN is typically 20 to 30% too narrow, by our tests."], "values": {"formation_energy_with_its_atom_put_in_its_element_eV": 5.05, "the_same_with_no_atom_moved_eV": 5.28, "element_as": "O₂ molecules", "change_of_net_moment_muB": 0.0}, "structure": {"cell": {"a": 4.411, "c": 2.87}, "sites": [["Ge", "2a", 0, 0, 0], ["O", "4f", 0.306, 0.306, 0]], "relaxed_in": "r²SCAN", "starting_structure": "a measured one from the Crystallography Open Database"}, "ground_state": {"method": "r²SCAN", "program": "dft", "energy_above_hull_meV_per_atom": 0, "magnetic_order": "none"}, "notes_on_the_results": {"notes": ["Relaxing moves the nearest atoms: 3 Ge by between 0.11 Å inwards and 0.16 Å outwards.", "The crystal's gap in r²SCAN is 2.51 eV, and the vacancy leaves 2.0 electrons in it, about 1.0 eV above the valence band.", "A learned potential (PET-OMat) gave DFT its first guess, and found no other low minimum by pushing the atoms around this vacancy."]}, "run_times": {"this_property": ["The learned potential PET-OMat, relaxations of a supercell with a vacancy (95 atoms, 1 defect position): 70 s on 16 vCPUs (AMD EPYC).", "r²SCAN relaxation in a fixed cell, 2 runs (2×2×2 k-mesh): 61 s (96 atoms, 4 steps) and 5.2 min (95 atoms, 9 steps) on 16 vCPUs (AMD EPYC).", "r²SCAN single point, 4 runs (95 atoms): from 13 s (2×2×2 k-mesh) to 73 s (3×3×3 k-mesh) on 16 vCPUs (AMD EPYC), summing to 2.9 min.", "r²SCAN single point, 2 runs (6 atoms): 1 s (128 k-points) and 2 s (432 k-points) on 4 vCPUs (AMD EPYC).", "Together these used 2.7 vCPU-hours.", "Its runs, timed or not, include those on the perfect crystal, but not any shared ones behind its element's energy."]}}